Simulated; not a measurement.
{"reaction": "Zn(acnac)2 → Zn(acnac) + acnac", "what": "Loss of acnac from bis(4-methylamino-3-penten-2-onato)zinc as a radical, in the gas", "ligands": {"acnac": "4-methylamino-3-penten-2-onato"}, "about": "Each species is calculated as one uncharged molecule in vacuum, in its lowest form found, whatever its form in a real solid, liquid or vapour. Molecules are chosen to fill series, and some have never been made.", "series": ["Loss of acnac from M(acnac)2 as a radical, in the gas", "Loss of X from ZnX2 as a radical, in the gas"], "method": {"program": "The DFT code, in Gaussian basis sets, with all electrons and scalar relativity (X2C).", "structures": "Shapes, conformers and spins were searched with the learned potential OrbMol-v2. The lowest few of each spin were then relaxed in PBE0-D3(BJ), which also gave the harmonic vibrations. That used x2c-TZVPPall on C and H, and the energies' basis on other atoms.", "energies": "Single points on those structures, each with a search for lower electronic states, in x2c-TZVPPall (quadruple zeta from K on) with added diffuse functions, and with no counterpoise correction. Open shells are unrestricted, and so is a singlet where that lowers it. Each species has the spin that is lowest in ωB97M-V, which is the main method. ωB97M(2) is a double hybrid.", "CCSD(T)": "On restricted Hartree–Fock orbitals, in x2c-TZVPPall, plus MP2's change on going to x2c-QZVPPall with added diffuse functions. Hf to Hg instead have cc-pwCVTZ-PP and cc-pwCVQZ-PP, with core potentials. The valence is correlated, with any shells just under it, and the rest is frozen. It isn't extrapolated to a complete basis.", "thermal_terms": "An ideal gas at 1 bar, of rigid rotors with PBE0-D3(BJ)'s unscaled harmonic vibrations. The entropy of modes under about 100 cm⁻¹ is damped by Grimme's formula. Only one conformer counts, so entropies and free energies of floppy molecules are rough. All the methods share these terms, and the spin–orbit shift.", "charges_and_bond_orders": "Intrinsic charges and spin populations come from the DFT code's own form of intrinsic atomic orbitals, and bond orders are Wiberg–Mayer indices in similar orbitals.", "spin_orbit_coupling": "Only degenerate radicals' first-order lowering is counted, from their PBE0 orbitals, or for a free atom from the DFT code's built-in PBE atom."}, "check_against_measurements": "This reaction counts as unchecked, as the check had too few cases like it. On 36 measured main-group bond enthalpies (nearly all to H, halogens or alkyls, and none of them to Ga or In), ωB97M-V is off by a mean of 10 kJ/mol (3.1%), and passes the marks that were set beforehand.", "check_of_the_search": "Of 139 random reactions that were searched again, with 2.5 times the effort and other random starts, 0 of 263 species and 2 of 32 saddles came out over 4 kJ/mol lower. The largest fall in a barrier was 41 kJ/mol (13%). The reaction enthalpies moved by a mean of 0.1 kJ/mol (0.04%). That leaves out 1 whose repeat hadn't ended.", "products_less_reactants": {"enthalpy_at_298_K_kJ_per_mol": {"ωB97M-V": 407.3, "PBE0-D3(BJ)": 395.3, "r²SCAN-D4": 393.8, "ωB97M(2)": 414.4, "CCSD(T)": 426.2}, "agreement": "The 5 values agree on its sign. They span 32 kJ/mol, or 8% of ωB97M-V's.", "its_parts_kJ_per_mol": {"ωB97M-V electronic energy": 418.7, "spin–orbit shift": 0.0, "PBE0-D3(BJ) zero-point energy": -11.9, "heating to 298 K": 0.5}, "PBE0-D3(BJ)_entropy_at_298_K_J_per_mol_K": 213, "ωB97M-V_Gibbs_energy_at_1_bar_kJ_per_mol": {"298 K": 344, "500 K": 299, "700 K": 254}, "D3(BJ)_dispersion's_part_of_PBE0's_value_kJ_per_mol": 19.4}, "the_broken_bond_in_PBE0-D3(BJ)": {"ligand": "acnac", "binds": "by 2 of its 2 possible donor atoms", "distances_Å": {"Zn–N": 1.971, "Zn–O": 1.943}, "sum_of_those_bonds'_orders": 0.46, "ligand's_intrinsic_charge_e": -0.75, "ligand's_Bader_charge_e": -0.65, "electronic_energy_to_part_the_unrelaxed_fragments_kJ_per_mol": 459, "their_relaxation_afterwards_kJ_per_mol": {"the rest": 0, "the ligand": -53}}, "ceilings_on_the_rate": {"method": "A rough ceiling, as no path was searched: the equilibrium constant, times the rate at which the two products would rejoin if every collision of hard spheres 5 Å across did so, and at most kT/h. A barrier to rejoining, a change of spin or the need to line up makes the real rate lower, perhaps by powers of ten. It's the forward rate alone, in the high-pressure limit, so a small molecule at a reactor's pressure can be far slower, and a surface far faster. The rates aren't checked against measurements, and an error of 10 kJ/mol changes one 8-fold at 300 °C. The methods share their entropies, whose error can be tenfold too, and isn't in the spread.", "200 °C": {"log10_of_the_rate_per_s": {"ωB97M-V": -24.0, "PBE0-D3(BJ)": -22.7, "r²SCAN-D4": -22.5, "ωB97M(2)": -24.8, "CCSD(T)": -26.1}, "spread_across_methods_in_powers_of_ten": 3.6, "in_ωB97M-V": {"set_by": "the products' parting", "ΔH_kJ_per_mol": 406, "log10_of_the_prefactor_of_exp(−ΔH/RT)_per_s": 20.8}}, "300 °C": {"log10_of_the_rate_per_s": {"ωB97M-V": -16.1, "PBE0-D3(BJ)": -15.0, "r²SCAN-D4": -14.9, "ωB97M(2)": -16.8, "CCSD(T)": -17.8}, "spread_across_methods_in_powers_of_ten": 2.9, "in_ωB97M-V": {"set_by": "the products' parting", "ΔH_kJ_per_mol": 405, "log10_of_the_prefactor_of_exp(−ΔH/RT)_per_s": 20.7}}, "400 °C": {"log10_of_the_rate_per_s": {"ωB97M-V": -10.6, "PBE0-D3(BJ)": -9.7, "r²SCAN-D4": -9.6, "ωB97M(2)": -11.2, "CCSD(T)": -12.1}, "spread_across_methods_in_powers_of_ten": 2.5, "in_ωB97M-V": {"set_by": "the products' parting", "ΔH_kJ_per_mol": 403, "log10_of_the_prefactor_of_exp(−ΔH/RT)_per_s": 20.7}}}, "species": [{"species": "Zn(acnac)2", "name": "bis(4-methylamino-3-penten-2-onato)zinc", "formula": "C12H20N2O2Zn", "spin": "singlet", "starts_relaxed": {"by the learned potential": 32, "by DFT, until clearly higher": 1}, "in_PBE0-D3(BJ)": {"bonds_to_the_centre": [{"ligand": "acnac", "count": 2, "binds": "by 2 of its 2 possible donor atoms", "distances_Å": {"Zn–N": 1.971, "Zn–O": 1.943}, "sum_of_those_bonds'_orders": 0.46, "ligand's_intrinsic_charge_e": -0.75}], "angles_degrees": {"N–Zn–N": [118], "N–Zn–O": [97, 113], "O–Zn–O": [118]}, "centre's_charge_e": {"intrinsic": 1.49, "Bader": 1.29}, "dipole_moment_D": 3.05, "highest_filled_level_eV": -5.79, "orbital_gap_eV": 5.03, "zero_point_energy_kJ_per_mol": 805.1, "entropy_at_298_K_J_per_mol_K": 620, "strongest_harmonic_infrared_bands_[cm⁻¹,km/mol]": [[1437, 232], [1462, 210], [1536, 529], [1573, 1033], [1646, 758]], "atoms_Å": "Zn 0.000 0.000 0.000; C -3.332 1.436 2.293; C -2.447 0.982 1.168; N -1.226 0.586 1.428; C -0.743 0.605 2.791; C -3.008 1.019 -0.131; C -2.402 0.687 -1.337; C -3.191 0.835 -2.606; O -1.213 0.259 -1.495; H -2.892 2.296 2.805; H -4.317 1.716 1.930; H -3.445 0.648 3.041; H -0.763 1.610 3.226; H -1.324 -0.053 3.448; H 0.290 0.261 2.809; H -4.029 1.367 -0.192; H -4.206 1.187 -2.432; H -3.224 -0.127 -3.121; H -2.674 1.533 -3.267; C 2.543 -3.452 0.187; C 2.033 -2.041 0.135; N 0.742 -1.824 0.095; C -0.172 -2.945 0.089; C 3.009 -1.016 0.127; C 2.810 0.357 0.052; C 4.010 1.260 0.028; O 1.689 0.960 -0.004; H 2.222 -4.010 -0.695; H 3.629 -3.476 0.235; H 2.143 -3.978 1.057; H -0.087 -3.557 0.994; H -0.017 -3.603 -0.773; H -1.194 -2.572 0.036; H 4.037 -1.346 0.166; H 3.995 1.847 -0.893; H 4.949 0.715 0.093; H 3.943 1.967 0.858"}}, {"species": "Zn(acnac)", "name": "(4-methylamino-3-penten-2-onato)zinc", "formula": "C6H10NOZn", "spin": "doublet", "⟨S²⟩_in_ωB97M-V": 0.751, "starts_relaxed": {"by the learned potential": 24, "by DFT, until clearly higher": 1}, "in_PBE0-D3(BJ)": {"bonds_to_the_centre": [{"ligand": "acnac", "count": 1, "binds": "by 2 of its 2 possible donor atoms", "distances_Å": {"Zn–N": 1.989, "Zn–O": 1.945}, "sum_of_those_bonds'_orders": 0.47, "ligand's_intrinsic_charge_e": -0.83}], "angles_degrees": {"N–Zn–O": [97]}, "centre's_charge_e": {"intrinsic": 0.83, "Bader": 0.63}, "centre's_intrinsic_spin_population": 0.8, "dipole_moment_D": 3.49, "highest_filled_level_eV": -4.82, "orbital_gap_eV": 3.09, "zero_point_energy_kJ_per_mol": 402.0, "entropy_at_298_K_J_per_mol_K": 429, "strongest_harmonic_infrared_bands_[cm⁻¹,km/mol]": [[1431, 155], [1458, 99], [1516, 142], [1575, 454], [1637, 336]], "atoms_Å": "Zn 0.000 0.000 0.000; C 4.266 0.066 0.596; C 2.881 0.318 0.073; N 1.861 -0.285 0.641; C 2.093 -1.178 1.757; C 2.775 1.207 -1.019; C 1.627 1.611 -1.689; C 1.756 2.574 -2.832; O 0.433 1.242 -1.433; H 5.006 0.629 0.033; H 4.340 0.348 1.648; H 4.515 -0.996 0.535; H 2.556 -0.666 2.607; H 2.734 -2.023 1.486; H 1.137 -1.580 2.092; H 3.705 1.624 -1.376; H 2.787 2.867 -3.021; H 1.159 3.463 -2.620; H 1.338 2.118 -3.732"}}, {"species": "acnac", "name": "the neutral radical of the 4-methylamino-3-penten-2-onato ligand", "formula": "C6H10NO", "smiles": "C[N]C(C)=CC(C)=O", "spin": "doublet", "⟨S²⟩_in_ωB97M-V": 0.788}], "run_times": ["search over shapes, conformers and spins, with the learned potential OrbMol-v2, 3 runs (18 to 37 atoms): 53 to 383 s each on 4 vCPUs (AMD EPYC, Intel Xeon).", "PBE0-D3(BJ) relaxations and vibrations, in the DFT code (37 atoms): 538 s on 16 vCPUs (AMD EPYC).", "single points in four functionals, with PBE0's charges and bond orders, in the DFT code (37 atoms): 352 s on 16 vCPUs (AMD EPYC).", "PBE0-D3(BJ) relaxations and vibrations, in the DFT code, 2 runs (18 to 19 atoms): 93 to 273 s each on 8 vCPUs (AMD EPYC).", "single points in four functionals, with PBE0's charges and bond orders, in the DFT code, 2 runs (18 to 19 atoms): 47 to 128 s each on 8 vCPUs (AMD EPYC).", "CCSD(T) in a triple-zeta basis, and MP2 in a quadruple-zeta one, in the DFT code, 2 runs (19 to 37 atoms): 60 to 152 s each on one H200.", "CCSD(T) in a triple-zeta basis, and MP2 in a quadruple-zeta one, in the DFT code, in which at least one calculation stopped for want of memory (18 atoms): 170 s on 16 vCPUs (AMD EPYC).", "CCSD(T) in a triple-zeta basis, and MP2 in a quadruple-zeta one, in the DFT code (18 atoms): 730 s on 32 vCPUs (AMD EPYC).", "PBE0-D3(BJ) single points of the two unrelaxed fragments, in the DFT code (19 atoms): 14 s on 16 vCPUs (AMD EPYC)."]}